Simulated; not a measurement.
{"formula": "Ca4(CN2)N2", "space_group": "Pnma", "property": "point defect", "of": {"defect": "S on N's site", "site": ["N", "4c", 0.5003, 0.25, 0.6167]}, "method": {"name": "r²SCAN supercell at one k-point, searched from several starting structures in PBEsol, relaxed in VASP, given its energies by single points in our DFT code, corrected for its size, and set against HSE06's band edges", "program": "VASP 6.6.1 for the supercells' structures, with our DFT code for their energies, our DFT code for the band edges and the permittivity, and pydefect 0.10.1 for the correction", "known_error": "Twenty donors' levels were 0.15 eV from measured ones on average, but the seven deeper than 0.1 eV were 0.4 off and the worst 1.4; formation energies were 0.5 eV off for Schottky and Frenkel pairs, nearly all in halides, and a like calculation of neutral oxygen vacancies was 0.8 eV off. All those tests but the oxygen vacancies' had VASP's energies for the supercells, and not our DFT code's. The cells weren't relaxed again in our DFT code, which would usually change the energies only slightly."}, "notes": ["The remaining notes are on the crystal's structure and ground state.", "The gap in r²SCAN is typically 20 to 30% too narrow, by our tests."], "caution": "Some of these results are doubtful; see the notes after them.", "structure": {"cell": {"a": 11.414, "b": 3.555, "c": 13.841}, "sites": [["Ca", "4c", 0.1133, 0.25, 0.1718], ["Ca", "4c", 0.1403, 0.25, 0.7605], ["Ca", "4c", 0.3764, 0.25, 0.8845], ["Ca", "4c", 0.3797, 0.25, 0.46], ["C", "4c", 0.3603, 0.25, 0.0873], ["N", "4c", 0.2332, 0.25, 0.3154], ["N", "4c", 0.2672, 0.25, 0.0423], ["N", "4c", 0.4543, 0.25, 0.1318], ["N", "4c", 0.5003, 0.25, 0.6167]], "relaxed_in": "r²SCAN", "starting_structure": "a calculated one from the Materials Project"}, "values": {"host_band_gap_eV": 2.79, "stable_charges": [1, 0], "further_charges_may_be_stable": true, "transition_levels": [{"charges": "+1/0", "above_valence_band_eV": null, "below_conduction_band_eV": null}], "formation_energy_with_fermi_level_at_valence_band_top_eV": {"+1": -0.44, "0": null}, "formation_energy_with_fermi_level_in_mid_gap_eV": 0.95, "growth_for_these_energies": {"favours_the_defect": "most", "chemical_potentials_from_elements_at_0_K_eV": {"S": -4.41, "N": -1.73}, "in_equilibrium_with": ["solid CaCN₂ from the Materials Project", "solid Ca₂C₃ from our own calculations", "solid CaS from the Materials Project"]}}, "ground_state": {"method": "r²SCAN", "program": "our DFT code", "energy_above_hull_meV_per_atom": 0, "magnetic_order": "none"}, "notes_on_the_results": {"notes": ["Charges from +1 to −1 were calculated, in a supercell of 108 atoms whose images lie 10.7 Å apart. There, at one mean-value k-point, away from Γ, VASP relaxed twelve defect structures with PBEsol, and then, with r²SCAN, the best at each charge that the defect held. A relaxation stops, often at its first step in the second functional, once it is predicted to gain under 4 meV more in the first or 8 meV in the second, and that gain is counted. One that runs out of steps may have up to 50 meV left. The size correction (after Kumagai and Oba) uses a static permittivity of 14.1 to 16.0 by axis. Of three sites it is on the one that is lowest at a charge of +1, by 3.40 and 3.72 eV in PBEsol. Its other charges were started only there, and on another site its levels may differ. Of the four sites that N has, only three were calculated.", "Aligned by the mean electrostatic potential, HSE06's valence-band top lies 0.48 eV below r²SCAN's, and its conduction-band bottom 0.16 eV above r²SCAN's, whose gap is 2.14 eV with the supercell's settings. Unless it is said below, a deep level stays put while those edges move, so its depth changes by that edge's shift.", "The formation energies and levels are from single points in our DFT code with r²SCAN, at the same k-point, on the structures that VASP relaxed: the perfect cell's and the defect's at a charge of +1. The elements' energies are our DFT code's too, as the chemical potentials are. The structures, the spins, the orbitals that decide which states count, the trapped electron's binding and the band masses are VASP's. So are r²SCAN's own gap and band edges above.", "The level (+1/0) isn't settled: at a charge of 0, the search for a trapped electron found only one that has at most a quarter of its orbital on any one atom, and whose depth this method can't give. Such a carrier can still be a small polaron that one atom shares with its neighbours. By r²SCAN or r²SCAN+rVV10, with the self-interaction taken out, most that we examined had over two thirds of their orbital on seven atoms. It isn't known whether the defect can turn negative.", "At a charge of +1, it has 6 Ca at 2.58 to 2.79 Å, where N had 6 Ca at 2.33 to 2.57 Å.", "At a charge of −1 the extra electrons spread widely from each of the search's usual starting structures that settled in PBEsol, whose conduction band lies too low. So four distorted starting structures were relaxed again at a k-point where that band lies 0.36 eV higher. None gave a settled structure with those electrons localised in the gap. A DX centre isn't ruled out.", "These further numbers aren't settled. At a charge of 0 the search for a trapped electron found one that is bound by 0.67 eV, but only 24% of it lies on its leading atom. The distortion that traps the electron costs 1.39 eV, so that its light would peak at 0.73 eV.", "These numbers aren't settled, and are only for information. With the Fermi level at the valence-band top, the formation energy came out at 2.31 eV or less at a charge of 0. A bound isn't a run's energy, but that of the next charge with a weakly bound carrier added.", "N₂ is taken as no richer than at 1000 K and 1 bar, and all else is at 0 K. With the Fermi level less than 0.44 eV above the valence-band top its energy is below zero, so it would form until it had pushed the Fermi level back.", "Only the nearest neighbours are listed, so longer bonds may be left out. HSE06 often makes so wide a gap too narrow, by a few tenths of an eV or, in the widest, by over 2 eV, so levels may lie further from one edge or both than is given, and one just inside the true gap may be missed. The edges' error also passes into the formation energies of charged states, and of those with a shallow or localised carrier."]}, "run_times": {"this_property": ["Our DFT code, r²SCAN single point (36 atoms, 20 k-points): 26 s on 4 vCPUs (Intel Xeon Platinum 8259CL).", "Our DFT code, HSE06 single point with band energies (36 atoms, 24 k-points, bands at 1 k-point): 2.7 min on 32 vCPUs (Intel Xeon).", "Our DFT code, r²SCAN single point with band energies (36 atoms, 48 k-points, bands at 4 k-points): 22 s on 4 vCPUs (AMD EPYC 9R45).", "Our DFT code, r²SCAN DFPT Γ-point phonons, permittivity and Born charges with their ground state (36 atoms, 28 k-points, further k-points of its own for the field's response): 89 s on 16 vCPUs (AMD EPYC).", "pydefect, finite-size charge corrections, 16 runs: 2 to 6 s each on 4 vCPUs, summing to 44 s.", "Our DFT code, r²SCAN single point, 2 runs (108 atoms, 1 k-point): 45 s and 83 s (charged cell) on 4 vCPUs (Intel Xeon).", "Its runs, timed or not, include those on the perfect crystal, and any on an element, but not those behind its hull of competing phases."]}}